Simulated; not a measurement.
{"material": "amorphous SiO₂/largely crystalline HfO₂ with an oxide layer of 50% Al and 50% Ra", "family": "dipole layers between amorphous silica and largely crystalline hafnia", "design": {"dopant": "Ra", "codopant": "Al", "share": 50}, "added_cations_1e14_per_cm2": {"Al": 3.63, "Ra": 3.63}, "method": "Learned potentials made this structure. NEP89 quenched the two films, and PET-MAD relaxed them, and then, with every mass set to 25 u, melted the middle of the stack at 5000 K, held it at 3200 K for 4.5 ps, cooled it to 1400 K in 9 ps and then to 100 K, and relaxed it. r²SCAN at 500 eV (PAW, Γ point, dipole correction) then relaxed it for up to 12 steps, towards 0.12 eV/Å. Atoms tagged 0 stayed where the potentials put them, and those tagged 2 moved as one body. The undoped stacks' and crystalline oxides' values were calculated beforehand in the DFT code, with the same PAW files. A threshold shift is the vacuum step of a blank, which is the same stack with a layer of HfO₂, less this stack's.", "check_against_measurements": "This method missed its check: for six elements, differences between mean shifts were 0.32 V off, where 0.25 was allowed and predicting no change gives 0.44. That supports a large change's direction, and not its size. The other quantities are unchecked. Measured with Al alone, in other stacks: +40 mV for each 10¹⁴/cm² (Suarez-Segovia et al., IEEE Electron Device Letters), and +0.12 V for 0.56 nm of its oxide (Zheng et al., IEEE Transactions on Electron Devices, 2022). No measured shift was compared for Ra.", "limits": "There is no silicon channel, gate metal or fixed charge, and the layer was put at the interface by hand. The potentials have no explicit long-range electrostatics. PET-MAD's energies favour large dipoles more than r²SCAN's do, so it probably exaggerates differences between layers. The slab's free faces can set its gap. The melt's height is fixed by an assumed volume for each oxide, which the added thickness mostly repeats.", "note": "This is one small glass. Its step scatters from glass to glass by 0.6 to 1.2 V, depending on the layer, so only the mean of many is a prediction. A state's shares are as the DFT code divides it among the atoms, and another division would give other shares.", "zero_of_the_shifts": "The blank only adds HfO₂ to HfO₂, which should shift nothing, yet its vacuum step lies 0.26 ± 0.05 V from that of the stack with no layer, for an unknown cause. So the zero of these shifts is unsure by about that much, and those from the blank were mostly more negative than the measured ones.", "threshold_shift_of_all_cells_V": {"mean": -0.494, "standard_error": 0.077, "cells": 127, "mean_from_the_stack_with_no_layer": -0.227}, "r2SCAN": {"vacuum_step_hafnia_less_silica_eV": -0.428, "slab_gap_eV": 4.09, "highest_filled_state_shares": {"O": 0.95, "Si": 0.0, "Hf": 0.04, "Ra": 0.0, "Al": 0.0}, "lowest_empty_state_shares": {"O": 0.65, "Si": 0.09, "Hf": 0.11, "Ra": 0.11, "Al": 0.04}, "threshold_shift_V": -0.548, "largest_force_left_eV_per_angstrom": 0.086, "dopants": {"Al": {"effective_coordination_number": 3.79, "oxygen_bond_angstrom": 1.758, "share_of_its_oxygens_on_Si": 0.5, "share_of_its_oxygens_on_Hf": 0.33}, "Ra": {"effective_coordination_number": 6.35, "oxygen_bond_angstrom": 2.843, "share_of_its_oxygens_on_Si": 0.1, "share_of_its_oxygens_on_Hf": 0.86}}, "Si_O_Si_bridges": 43, "oxygens_on_one_Si": 10, "O_O_bonds": 0}, "structure_from_the_learned_potentials": {"cell_angstrom": [10.5, 10.5, 29.0], "elements": "O O O O O O Si O Si Si Si O O O O O Si Si Si O O O O O O Si Si Si O O O Si O O O O Si O O O O Si O O O O Si Si O O Si Si O O Si O O O O O Si Si Si Si O O O Si O O O Si O O Hf O O Hf O Hf O O O Hf O Hf O O O O Hf O Hf Hf Hf Hf O O O O O O Hf O O O Hf O Hf O O O O Hf O O Hf Hf O O O Hf O O Hf O Hf O O O Hf Hf O O O Hf Hf O O O O Hf O O O Ra O O O O O Al Ra O Ra Al O Al O Ra Al O", "tags": "101110011011010001010010011000100001011110010000100011110011111001010101211122122221221112212111211211222111121122221212211221122111221221112221111111111111111111", "positions_angstrom": [[7.94, 2.772, 9.502], [5.072, 6.774, 6.314], [4.81, 4.286, 10.47], [6.351, 3.242, 12.552], [1.128, 8.096, 11.862], [7.881, 7.636, 5.977], [1.552, 8.604, 6.319], [7.156, 7.684, 10.862], [4.122, 5.53, 9.65], [4.148, 9.952, 6.152], [8.242, 0.306, 11.54], [5.098, 6.784, 9.729], [2.979, 3.093, 6.221], [2.13, 2.721, 11.777], [3.766, 5.393, 8.044], [9.77, 1.144, 8.408], [4.413, 2.364, 6.452], [9.039, 4.613, 15.082], [8.202, 1.289, 8.812], [5.978, 5.819, 12.308], [1.189, 4.68, 7.803], [5.832, 3.13, 6.144], [9.947, 8.35, 14.207], [2.469, 7.542, 7.184], [9.342, 5.638, 5.256], [1.549, 6.646, 11.147], [2.757, 1.246, 11.641], [9.357, 4.074, 5.702], [6.7, 7.83, 8.168], [0.802, 9.751, 7.183], [0.734, 6.733, 9.781], [0.252, 5.694, 8.664], [4.373, 0.968, 5.604], [9.897, 6.681, 7.663], [2.63, 5.498, 5.721], [7.382, 5.482, 9.335], [3.447, 0.871, 8.606], [8.634, 1.804, 12.046], [0.67, 9.776, 9.731], [2.934, 6.018, 10.656], [8.68, 3.405, 14.019], [7.42, 2.819, 6.424], [1.883, 1.278, 8.422], [3.946, 4.34, 12.998], [0.444, 3.66, 5.614], [4.423, 2.023, 8.041], [1.805, 4.212, 6.346], [0.62, 0.262, 8.422], [3.842, 0.933, 12.822], [3.784, 10.035, 7.744], [9.432, 7.019, 6.123], [6.34, 7.835, 6.591], [1.546, 0.189, 12.006], [9.866, 4.623, 9.458], [6.681, 6.937, 9.499], [4.882, 8.316, 12.302], [8.34, 2.939, 5.016], [7.462, 1.465, 7.358], [7.063, 7.902, 13.49], [3.539, 0.808, 10.248], [5.243, 4.396, 12.085], [8.362, 4.294, 9.87], [6.232, 7.407, 12.21], [3.541, 6.37, 6.769], [8.438, 3.956, 7.1], [7.796, 0.233, 9.954], [2.795, 9.296, 5.446], [7.995, 3.217, 12.525], [5.598, 9.187, 6.026], [6.994, 10.481, 12.481], [0.24, 7.899, 5.58], [0.57, 9.611, 11.33], [7.773, 3.062, 21.966], [3.698, 1.342, 20.412], [2.537, 9.946, 19.868], [0.546, 0.65, 16.785], [7.773, 10.063, 21.966], [3.934, 1.308, 22.463], [5.384, 10.285, 15.068], [1.269, 6.557, 23.558], [7.817, 1.31, 23.923], [10.301, 6.559, 22.164], [10.3, 3.059, 22.166], [7.699, 2.895, 19.884], [2.564, 4.808, 23.934], [1.27, 3.057, 23.558], [1.015, 3.122, 18.192], [1.179, 5.989, 17.84], [9.012, 1.331, 20.298], [7.816, 4.809, 23.921], [6.524, 3.056, 23.552], [3.633, 8.302, 20.411], [9.187, 4.808, 22.45], [2.288, 3.038, 19.849], [4.631, 4.762, 18.287], [5.014, 1.401, 18.862], [0.123, 1.308, 23.979], [3.71, 4.683, 20.187], [3.592, 10.428, 18.217], [5.377, 1.307, 23.984], [7.676, 4.805, 15.92], [6.387, 5.943, 18.239], [1.27, 10.056, 23.559], [0.122, 4.809, 23.98], [2.523, 6.561, 21.977], [6.346, 0.225, 17.914], [1.841, 5.165, 16.047], [8.934, 10.329, 18.178], [5.23, 10.063, 13.17], [10.299, 10.057, 22.167], [1.72, 3.824, 14.511], [1.249, 1.121, 19.817], [5.048, 10.057, 22.171], [6.523, 6.556, 23.552], [2.564, 1.311, 23.935], [5.376, 8.306, 23.984], [7.746, 6.829, 19.856], [9.187, 1.308, 22.451], [8.689, 4.774, 20.225], [2.522, 3.062, 21.975], [7.774, 6.561, 21.965], [2.321, 6.654, 19.765], [6.569, 8.38, 19.434], [2.564, 8.31, 23.932], [3.936, 8.307, 22.461], [1.348, 8.412, 19.321], [7.654, 10.072, 19.722], [5.376, 4.807, 23.983], [7.816, 8.309, 23.92], [3.71, 6.569, 18.407], [10.3, 1.373, 18.46], [10.231, 4.702, 18.572], [0.122, 8.306, 23.98], [5.048, 3.057, 22.171], [8.944, 8.338, 20.324], [6.524, 10.056, 23.553], [9.187, 8.307, 22.45], [9.527, 9.839, 11.753], [1.078, 4.833, 20.1], [3.725, 4.75, 16.496], [5.048, 6.556, 22.169], [3.934, 4.807, 22.462], [2.522, 10.064, 21.976], [3.619, 2.84, 18.287], [7.784, 7.63, 16.107], [0.09, 8.488, 17.028], [1.177, 5.703, 12.452], [9.346, 5.966, 14.171], [8.945, 2.963, 18.258], [1.632, 6.792, 15.0], [8.946, 6.362, 18.205], [7.635, 6.14, 17.017], [5.051, 8.448, 17.144], [6.472, 1.221, 20.262], [2.671, 1.639, 15.736], [2.235, 4.097, 12.868], [6.106, 3.234, 18.664], [8.41, 7.563, 14.472], [10.233, 4.498, 16.18], [7.671, 0.984, 15.865], [0.426, 6.944, 13.742], [8.416, 4.38, 11.505]]}, "structure_after_r2SCAN": {"cell_angstrom": [10.5, 10.5, 29.0], "elements": "O O O O O O Si O Si Si Si O O O O O Si Si Si O O O O O O Si Si Si O O O Si O O O O Si O O O O Si O O O O Si Si O O Si Si O O Si O O O O O Si Si Si Si O O O Si O O O Si O O Hf O O Hf O Hf O O O Hf O Hf O O O O Hf O Hf Hf Hf Hf O O O O O O Hf O O O Hf O Hf O O O O Hf O O Hf Hf O O O Hf O O Hf O Hf O O O Hf Hf O O O Hf Hf O O O O Hf O O O Ra O O O O O Al Ra O Ra Al O Al O Ra Al O", "tags": "101110011011010001010010011000100001011110010000100011110011111001010101211122122221221112212111211211222111121122221212211221122111221221112221111111111111111111", "positions_angstrom": [[7.916, 2.769, 9.474], [5.072, 6.774, 6.314], [4.844, 4.226, 10.393], [6.382, 3.115, 12.412], [1.326, 8.14, 11.735], [7.881, 7.636, 5.977], [1.552, 8.604, 6.319], [7.182, 7.663, 10.842], [4.148, 5.497, 9.641], [4.148, 9.952, 6.152], [8.262, 0.167, 11.478], [5.117, 6.756, 9.71], [2.979, 3.093, 6.221], [2.22, 2.717, 11.588], [3.766, 5.393, 8.044], [9.77, 1.144, 8.408], [4.413, 2.364, 6.452], [9.067, 4.206, 15.053], [8.202, 1.289, 8.812], [6.058, 5.71, 12.21], [1.189, 4.68, 7.803], [5.832, 3.13, 6.144], [10.03, 7.959, 14.167], [2.469, 7.542, 7.184], [9.342, 5.638, 5.256], [1.606, 6.642, 11.141], [2.768, 1.214, 11.595], [9.357, 4.074, 5.702], [6.7, 7.83, 8.168], [0.802, 9.751, 7.183], [0.746, 6.694, 9.792], [0.252, 5.694, 8.664], [4.373, 0.968, 5.604], [9.897, 6.681, 7.663], [2.63, 5.498, 5.721], [7.403, 5.463, 9.341], [3.447, 0.871, 8.606], [8.681, 1.685, 11.849], [0.672, 9.751, 9.684], [2.965, 5.981, 10.633], [8.696, 3.053, 13.941], [7.42, 2.819, 6.424], [1.883, 1.278, 8.422], [3.999, 4.292, 12.924], [0.444, 3.66, 5.614], [4.423, 2.023, 8.041], [1.805, 4.212, 6.346], [0.62, 0.262, 8.422], [3.808, 0.882, 12.803], [3.784, 10.035, 7.744], [9.432, 7.019, 6.123], [6.34, 7.835, 6.591], [1.5, 0.231, 11.934], [9.866, 4.602, 9.428], [6.696, 6.918, 9.494], [4.959, 8.198, 12.341], [8.34, 2.939, 5.016], [7.462, 1.465, 7.358], [7.214, 7.682, 13.46], [3.572, 0.723, 10.225], [5.29, 4.302, 12.008], [8.378, 4.272, 9.882], [6.31, 7.302, 12.209], [3.541, 6.37, 6.769], [8.438, 3.956, 7.1], [7.798, 0.159, 9.888], [2.795, 9.296, 5.446], [8.027, 3.042, 12.443], [5.598, 9.187, 6.026], [7.049, 10.363, 12.476], [0.24, 7.899, 5.58], [0.613, 9.567, 11.283], [7.818, 2.554, 21.883], [3.769, 0.839, 20.334], [2.622, 9.439, 19.784], [0.452, 0.256, 16.614], [7.817, 9.555, 21.884], [3.979, 0.8, 22.38], [5.301, 10.068, 14.971], [1.314, 6.049, 23.476], [7.862, 0.802, 23.841], [10.346, 6.051, 22.082], [10.345, 2.551, 22.084], [7.754, 2.401, 19.809], [2.609, 4.3, 23.852], [1.314, 2.549, 23.476], [1.074, 2.66, 18.105], [1.19, 5.522, 17.816], [9.072, 0.85, 20.221], [7.861, 4.301, 23.839], [6.568, 2.548, 23.47], [3.709, 7.788, 20.318], [9.231, 4.3, 22.368], [2.349, 2.533, 19.758], [4.674, 4.27, 18.186], [5.096, 0.912, 18.793], [0.168, 0.8, 23.896], [3.772, 4.202, 20.093], [3.66, 9.952, 18.131], [5.422, 0.799, 23.902], [7.684, 4.421, 15.832], [6.395, 5.487, 18.143], [1.314, 9.548, 23.476], [0.167, 4.301, 23.898], [2.568, 6.053, 21.894], [6.46, -0.257, 17.872], [1.872, 4.71, 16.032], [9.03, 9.814, 18.15], [5.22, 10.01, 13.098], [10.344, 9.549, 22.085], [1.716, 3.561, 14.368], [1.329, 0.614, 19.674], [5.092, 9.549, 22.089], [6.568, 6.048, 23.469], [2.609, 0.803, 23.853], [5.421, 7.798, 23.901], [7.769, 6.35, 19.794], [9.232, 0.8, 22.368], [8.746, 4.271, 20.163], [2.566, 2.554, 21.893], [7.819, 6.053, 21.883], [2.388, 6.162, 19.671], [6.611, 7.894, 19.374], [2.609, 7.802, 23.85], [3.981, 7.799, 22.379], [1.417, 7.926, 19.276], [7.698, 9.582, 19.634], [5.421, 4.299, 23.901], [7.86, 7.801, 23.838], [3.723, 6.059, 18.254], [10.349, 0.902, 18.356], [10.268, 4.221, 18.533], [0.167, 7.798, 23.898], [5.092, 2.549, 22.089], [8.987, 7.823, 20.246], [6.568, 9.548, 23.47], [9.232, 7.799, 22.368], [9.551, 9.703, 11.71], [1.132, 4.319, 20.046], [3.729, 4.149, 16.403], [5.093, 6.048, 22.087], [3.979, 4.299, 22.38], [2.566, 9.556, 21.894], [3.685, 2.335, 18.217], [7.856, 7.21, 16.062], [0.095, 7.966, 17.037], [1.24, 5.653, 12.418], [9.41, 5.571, 14.169], [8.99, 2.476, 18.174], [1.692, 6.398, 15.076], [8.968, 5.869, 18.143], [7.661, 5.716, 16.963], [5.13, 8.014, 17.062], [6.525, 0.733, 20.211], [2.732, 1.244, 15.766], [2.306, 3.972, 12.803], [6.149, 2.771, 18.637], [8.494, 7.171, 14.438], [10.257, 4.048, 16.138], [7.956, 0.333, 15.797], [0.475, 6.527, 13.853], [8.484, 4.282, 11.514]]}, "run_times": ["melt and quench of 2 cells with the learned potential PET-MAD, 64 runs (162 atoms): 1,942 to 4,843 s each on 4 vCPUs (AMD EPYC, Intel Xeon).", "r²SCAN relaxation, 128 runs (162 atoms): 213 to 3,487 s each on 16 vCPUs (AMD EPYC, Intel Xeon).", "HSE06 single point, 4 runs (162 atoms): 489 to 642 s each on 16 vCPUs (AMD EPYC)."]}